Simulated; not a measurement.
{"formula": "CdZnTe2", "space_group": "Cm", "property": "self-trapping of a carrier as a small polaron", "of": {"carrier": "hole"}, "method": {"name": "r²SCAN+rVV10 supercell at one k-point, searched from several distortions in PBEsol, with the carrier's self-interaction avoided by taking its energy from an orbital of the distorted, neutral cell and its forces from a run with a twentieth of it", "program": "VASP 6.6.1, with our DFT code for the permittivities", "known_error": "In 34 cases in oxides and halides, of which only three were free holes, it agreed with measurement on whether a carrier traps itself."}, "notes": ["A starting distortion around a single atom was calculated for Te, and for no other element. A lower state may have been missed, since the starting structures covered three of the four sites of Te.", "Only a few of the crystal's bonds and sites were distorted, so a trap elsewhere isn't ruled out.", "The values leave out spin–orbit coupling.", "The remaining notes are on the crystal's structure and ground state.", "The gap in r²SCAN+rVV10 is typically 20 to 30% too narrow, by our tests.", "With spin–orbit coupling a gap in r²SCAN+rVV10 is usually too narrow, so it needn't be nearer the real one than the gap without."], "structure": {"cell": {"a": 16.469, "b": 4.433, "c": 7.714, "beta": 117.39}, "sites": [["Cd", "2a", 0, 0, 0], ["Cd", "2a", 0.2414, 0, 0.9093], ["Zn", "2a", 0.4921, 0, 0.4873], ["Zn", "2a", 0.7496, 0, 0.4172], ["Te", "2a", 0.0501, 0, 0.6985], ["Te", "2a", 0.3097, 0, 0.3185], ["Te", "2a", 0.5676, 0, 0.248], ["Te", "2a", 0.8088, 0, 0.7966]], "relaxed_in": "r²SCAN+rVV10", "starting_structure": "a calculated one from the Alexandria database"}, "values": {"trapping_energy_eV": 0.0}, "ground_state": {"method": "r²SCAN+rVV10", "program": "our DFT code", "energy_above_hull_meV_per_atom": 19, "magnetic_order": "none"}, "notes_on_the_results": {"notes": ["The supercell has 48 atoms, and its images lie 10.6 Å apart. In that cell, at one mean-value k-point, away from Γ, VASP relaxed five starting distortions with PBEsol, in which none bound the hole, and then the likeliest of them with r²SCAN+rVV10. In r²SCAN+rVV10, at that k-point, the undistorted cell's highest filled orbital is 81% on Te, 11% on Cd and 8% on Zn, counting only what lies within spheres about the atoms.", "No self-trapped hole was found. From the likeliest starting structure it spread too far to count as localised in both functionals, even when the forces that it exerts on the atoms were artificially increased. So the trapping energy is given as 0. A large polaron, wider than the cell, isn't ruled out.", "The remaining notes are on the crystal's structure and ground state.", "Another structure of this formula, one from the Materials Project in space group I-42d, lies 15 meV per atom below the crystal."]}, "run_times": {"this_property": ["Our DFT code, r²SCAN single point, 2 runs (8 atoms): 11 s (45 k-points) and 26 s (160 k-points) on 4 vCPUs (AMD EPYC).", "Our DFT code, r²SCAN single point with band energies, 2 runs (8 atoms, 45 k-points): 12 s (bands at 5 k-points) and 32 s (bands at 92 k-points) on 4 vCPUs (AMD EPYC).", "Our DFT code, r²SCAN DFPT Γ-point phonons, permittivity and Born charges with their ground state (8 atoms, 96 k-points, 450-point k-mesh for the density and further k-points of its own for the field's response): 2.1 min on 16 vCPUs (AMD EPYC)."]}}